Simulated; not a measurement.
{"reaction": "[Fe(C₂H₇NO)(H₂O)₅]³⁺ + C₂H₇NO ⇌ [Fe(C₂H₈NO)₂(OH)₂(H₂O)₂]³⁺ + H₂O", "what": "Binding of C₂H₇NO, to give Fe(III) with 2 × ethanolamine, at a net charge of +3", "ligand": {"name": "ethanolamine", "as_a_neutral_molecule": "C₂H₇NO", "SMILES_without_its_movable_protons,_and_with_its_donors_numbered": "[NH2:1]CC[O-:2]"}, "about": "An equilibrium in water at 25 °C and infinite dilution, of the sort that decides what wet etches, cleans and polishes dissolve and keep in solution. A complex here has one central atom, and is given in its lowest form found, with whatever number of bound waters that has. Ions and ligands are crossed to fill series, so many of these species would really precipitate, polymerise or react further, or form too slowly to be seen, and none of that is considered.", "series": ["Binding of C₂H₇NO, to give M(III) with 2 × ethanolamine, at a net charge of +3", "Binding of L, with a charge of 0, to give Fe(III) with 2 × L, at a net charge of +3", "Binding of C₂H₇NO, to give Fe(III) with n × ethanolamine, at a net charge of +3"], "method": {"solvent": "There are two models of the water, both inside a continuum. The fuller one gives each solute 12 explicit outer waters, beyond any that are bound to its centre. The other has no outer waters. The continuum has no hydrogen bonds, and hydrates small or highly charged ions too weakly, so without outer waters a reaction that neutralises charge is often too favourable by many powers of ten.", "structures": "The learned potential OrbMol-v2, with a cheap continuum and corrections from DFT, searched the number of bound waters, the donors, the protons' places, the shape and the conformation. The lowest forms were then relaxed in B3LYP-D4 by PySCF, in C-PCM water with SMD's radii, with def2-SVP on H to F, def2-TZVP on heavier atoms (less the main groups' f functions), and diffuse functions on N, chalcogens and halogens. They were ranked by their free energy in ωB97M-V, the main method, less 8 kJ/mol for each bound water, which is our estimate of its gain from outer waters. The lowest was given outer waters, as were any close second and any likely form with one or two more bound waters, which may last only among outer ones. The lowest of those was then taken, by that method and the potential's vibrations, or by DFT's own where those were in doubt. It's used in every method. The model with no outer waters uses the form from which that cluster was begun, which needn't be its own lowest. Except under its clusters, a species is described below as it is with no outer waters.", "outer_waters": "The learned potential searched about 250 arrangements of the outer waters on that form, and B3LYP-D4 relaxed the whole of the likeliest cluster in which the solute keeps its protons and ligands. Its vibrations are from one-sided differences of DFT's forces, less the potential's estimate of their anharmonic error. A solute X has the chemical potential of X(H₂O)₁₂, less that of (H₂O)₁₂ at a twelfth of the liquid's concentration. One minimum so stands for the liquid's many arrangements. Bound waters may come off as it relaxes, which leaves more than 12 outer ones, and those further ones are subtracted at water's own chemical potential. The solute's conformation isn't searched again among the waters, so it may keep an inner hydrogen bond that they would really open. A free ligand, or an ion with only water's ligands, usually has the mean of two or three independent searches. Any CCSD(T) value with outer waters is ωB97M-V's, plus what CCSD(T) changes in the reaction without them, in which each proton is for this counted as H₃O⁺ less H₂O. There is none if a species has another form among the waters.", "free_energies": "All methods share the terms for nuclear motion: a rigid rotor with B3LYP-D4's unscaled harmonic vibrations, from differences of its forces, with Grimme's free-rotor entropy for modes under about 100 cm⁻¹. Small imaginary wavenumbers, which waters' nearly free turns often give, count as real. The terms include the spin's multiplicity and the symmetry number, which for a complex and its clusters is that of its donors on the nearest ideal polyhedron, halved if it's chiral and its ligand isn't. A linear complex has the whole molecule's, if that is larger. Other forms, conformers and orbital degeneracy aren't counted. Solutes are at 1 mol/L, and water is the pure liquid.", "stand_ins": "So it searched again, with a closed-shell element standing in for the centre, for the forms of [Fe(C₂H₇NO)(H₂O)₅]³⁺, and for the forms of [Fe(C₂H₈NO)₂(OH)₂(H₂O)₂]³⁺. DFT relaxed both results with the real element, and the second was taken if it was clearly lower or a new form.", "energies": "Final energies are single points by PySCF, in the def2-TZVPD basis with density fitting, in SMD's continuum of water at 25 °C, with SMD18's radii for Br and I and at least 2 Å for each metal. Elements past Kr have def2's scalar-relativistic core potentials, and there is no other relativity, no spin–orbit coupling and no counterpoise correction. The second continuum is C-PCM, with 1.2 times the van der Waals radii (1.32 Å for H, and at least 2.4 Å for metals) and no surface tensions. The values in a vacuum are on the same structures. There most ions with two or more negative charges don't bind their last electrons, which only the basis holds in. Open shells are unrestricted. Several fillings of the centre's open shell were tried where its levels lie close.", "water": "With outer waters, a water molecule's chemical potential is the step from (H₂O)₁₂ to (H₂O)₁₃, by the means of about 16 searches of each. Without them, it's that of one molecule in the continuum, at 55.34 mol/L.", "properties": "Charges, spins and Wiberg's bond orders are of ωB97M-V's orbitals in SMD, in intrinsic atomic orbitals that are built on the free atoms' Hartree–Fock orbitals. The frontier levels are that calculation's too, where the lowest empty one is often a diffuse state, and the dipole is about the centre of mass.", "tests": "Of 464 species that were searched again with twice the starts, 13 came out over 14 kJ/mol lower with outer waters, which is 2.5 powers of ten in a constant, and 13 as much higher. The largest fall was 25 kJ/mol. Of 925 searches of outer waters on ions that had several, 1 ended over 25 kJ/mol above their middle one, or the lower of two. Such a stray is left out, but wouldn't be noticed in a complex with a ligand, which nearly always has only one. In 189 reactions with no outer waters, ωB97M-V/def2-QZVPPD was 2.9 kJ/mol from the main method on average (4.2% of their free energies' mean size). In 189 reactions with no outer waters, ωB97M-V by Psi4 was 0.9 kJ/mol from the main method on average (1.3% of their free energies' mean size).", "runs": "The runs below include those on rival forms, whose warnings needn't apply to the forms that are used."}, "results": [{"model": "with 12 outer waters", "equation": "[Fe(C₂H₇NO)(H₂O)₅]³⁺ + C₂H₇NO ⇌ [Fe(C₂H₈NO)₂(OH)₂(H₂O)₂]³⁺ + H₂O", "known_error": "Against 553 binding constants that were measured, or follow from measured constants, ωB97M-V's values with 12 outer waters were 2.5 powers of ten off on average (50% of their mean size), with a mean error of +1.8. The other methods' average misses were: PBE0-D3(BJ) 3.3, r²SCAN-D4 2.9, CCSD(T) 2.5 (on 131). Between like-charged cases that differ only in the ion or the ligand, the 2741 changes were off by 67% of their measured mean size, and 92% of the 1754 of a power of ten or more had the right sign. Within one oxidation state, the 2708 changes were off by 67% of their measured mean size, and 92% of the 1736 of a power of ten or more had the right sign. The check of ωB97M-V, whose marks were 2 powers of ten, 50% and 85%, was missed. For the 172 with a ligand that we class, like this one, as binding by two donors, the mean error was +2.3, with a standard deviation of 1.8. For the 19 with this ion, the mean error was +2.4, with a standard deviation of 4.2. Too few have this case's charges or this ligand to give an error for those.", "scatter": "Independent searches of one solute's outer waters scatter by about 6 kJ/mol, which here is a standard deviation of about 1.5 in the value.", "log₁₀ K of binding": {"ωB97M-V": 6.0, "PBE0-D3(BJ)": 5.4, "r²SCAN-D4": 5.1}, "agreement": "The 3 methods agree in sign, and span 0.9, or 15% of ωB97M-V's value. They share the structures and the model of the water, whose errors aren't in that spread."}, {"model": "with no outer waters", "equation": "[Fe(C₂H₇NO)(H₂O)₅]³⁺ + C₂H₇NO ⇌ [Fe(C₂H₈NO)₂(OH)₂(H₂O)₂]³⁺ + H₂O", "known_error": "Against 553 binding constants that were measured, or follow from measured constants, ωB97M-V's values with no outer waters were 9.3 powers of ten off on average (185% of their mean size), with a mean error of +9.3. The other methods' average misses were: PBE0-D3(BJ) 10.0, r²SCAN-D4 10.1, LC-ωPBE-D3(BJ) 10.4, CCSD(T) 9.1 (on 188). Between like-charged cases that differ only in the ion or the ligand, the 2741 changes were off by 121% of their measured mean size, and 93% of the 1754 of a power of ten or more had the right sign. Within one oxidation state, the 2708 changes were off by 120% of their measured mean size, and 93% of the 1736 of a power of ten or more had the right sign. The check of ωB97M-V, whose marks were 2 powers of ten, 50% and 85%, was missed. For the 172 with a ligand that we class, like this one, as binding by two donors, the mean error was +9.8, with a standard deviation of 4.6. For the 19 with this ion, the mean error was +18.2, with a standard deviation of 9.7. Too few have this case's charges or this ligand to give an error for those.", "log₁₀ K of binding": {"ωB97M-V": 8.6, "PBE0-D3(BJ)": 9.1, "r²SCAN-D4": 8.4, "LC-ωPBE-D3(BJ)": 9.4}, "agreement": "The 4 methods agree in sign, and span 1.0, or 12% of ωB97M-V's value. They share the structures and the model of the water, whose errors aren't in that spread.", "in_another_continuum": {"ωB97M-V in C-PCM": 13.1}}], "free_energy's_parts_kJ_per_mol": {"ωB97M-V energy in a vacuum": -284.4, "ωB97M-V SMD solvation": 212.9, "B3LYP-D4 nuclear motion, with spin and symmetry": 22.3, "total with no outer waters": -49.1, "ωB97M-V change to the model with outer waters": 15.1, "total with 12 outer waters": -34.0}, "species": [{"species": "[Fe(C₂H₇NO)(H₂O)₅]³⁺", "spin": "sextet", "spins_tried": ["sextet"], "ωB97M-V_⟨S²⟩": 8.759, "coordination_number": 6, "shape": "octahedral", "opposite_each_other": ["H₂O and H₂O", "H₂O and H₂O", "H₂O and alcohol O of C₂H₇NO"], "bonds_to_the_centre": [{"donor": "alcohol O of C₂H₇NO", "B3LYP-D4_lengths_Å": [1.795], "ωB97M-V_bond_orders": [0.8]}, {"donor": "H₂O", "B3LYP-D4_lengths_Å": [2.087, 2.093, 2.103, 2.132, 2.162], "ωB97M-V_bond_orders": [0.22, 0.22, 0.21, 0.18, 0.18]}], "ωB97M-V_charges_e": {"Fe": 1.86, "C₂H₇NO": 0.5, "H₂O, on average": 0.13}, "ωB97M-V_spin_on_the_centre": 4.25, "the_ligands'_movable_protons_are_on": {"amine N": 1}, "most_positive_proton": {"on": "O", "ωB97M-V_charge_e": 0.448, "B3LYP-D4_bond_length_Å": 0.972}, "ωB97M-V_levels_eV": {"highest filled": -10.856, "lowest empty": -1.42}, "ωB97M-V_dipole_D": 12.67, "ωB97M-V_SMD_solvation_energy_kJ_per_mol": -1812.8, "B3LYP-D4_zero_point_energy_kJ_per_mol": 597.4, "symmetry_number": 4, "searched": {"relaxations by the learned potential": 704, "constitutions ranked by DFT": 58, "forms that DFT began to relax": 19}, "other_forms": [{"form": "[Fe(C₂H₈NO)(OH)(H₂O)₄]³⁺", "spin": "sextet", "shape": "octahedral", "donors": {"alcohol OH of C₂H₈NO": 1, "H₂O": 4, "OH": 1}, "the_ligands'_movable_protons_are_on": {"amine N": 1, "alcohol O, bound to the centre": 1}, "free_energy_above_it_with_no_outer_waters_kJ_per_mol": {"ωB97M-V": 0.2, "PBE0-D3(BJ)": 4.0, "r²SCAN-D4": 10.4, "LC-ωPBE-D3(BJ)": 2.9}}], "forms_compared_with_outer_waters": {"about": "Each is from its own search, and as DFT left it. Their free energies are by ωB97M-V and the learned potential's vibrations, and are unsure by about 10 kJ/mol. ", "forms": [{"form": "[Fe(C₂H₇NO)(H₂O)₅]³⁺", "spin": "sextet", "shape": "octahedral", "donors": {"alcohol O of C₂H₇NO": 1, "H₂O": 5}, "the_ligands'_movable_protons_are_on": {"amine N": 1}, "free_energy_kJ_per_mol": 0}, {"form": "[Fe(C₂H₈NO)(OH)(H₂O)₄]³⁺", "spin": "sextet", "shape": "octahedral", "donors": {"alcohol OH of C₂H₈NO": 1, "H₂O": 4, "OH": 1}, "the_ligands'_movable_protons_are_on": {"amine N": 1, "alcohol O, bound to the centre": 1}, "free_energy_kJ_per_mol": 6}]}, "its_clusters_with_outer_waters": [{"hydrogen_bonds_given_to_the_outer_waters": 10, "hydrogen_bonds_taken_from_them": 1, "ωB97M-V_charge_on_them_e": 0.76, "B3LYP-D4_bonds_to_the_centre_Å": {"alcohol O of C₂H₇NO": [1.864], "H₂O": [2.056, 2.062, 2.084, 2.132, 2.139]}, "ωB97M-V_chemical_potential_less_that_with_no_outer_waters_kJ_per_mol": -62.1}]}, {"species": "C₂H₇NO", "spin": "singlet", "the_ligands'_movable_protons_are_on": {"alcohol O": 1}, "most_positive_proton": {"on": "O", "ωB97M-V_charge_e": 0.397, "B3LYP-D4_bond_length_Å": 0.97}, "ωB97M-V_most_negative_donor's_charge_e": -0.72, "ωB97M-V_levels_eV": {"highest filled": -9.259, "lowest empty": 1.244}, "ωB97M-V_dipole_D": 1.69, "ωB97M-V_SMD_solvation_energy_kJ_per_mol": -39.8, "B3LYP-D4_zero_point_energy_kJ_per_mol": 255.5, "symmetry_number": 1, "searched": {"relaxations by the learned potential": 132, "constitutions ranked by DFT": 2, "forms that DFT began to relax": 4}, "its_clusters_with_outer_waters": [{"hydrogen_bonds_given_to_the_outer_waters": 1, "hydrogen_bonds_taken_from_them": 3, "ωB97M-V_charge_on_them_e": -0.17, "ωB97M-V_chemical_potential_less_that_with_no_outer_waters_kJ_per_mol": 5.1}, {"hydrogen_bonds_given_to_the_outer_waters": 2, "hydrogen_bonds_taken_from_them": 3, "ωB97M-V_charge_on_them_e": -0.16, "ωB97M-V_chemical_potential_less_that_with_no_outer_waters_kJ_per_mol": 7.3}, {"hydrogen_bonds_given_to_the_outer_waters": 1, "hydrogen_bonds_taken_from_them": 2, "ωB97M-V_charge_on_them_e": -0.12, "ωB97M-V_chemical_potential_less_that_with_no_outer_waters_kJ_per_mol": 11.8}]}, {"species": "[Fe(C₂H₈NO)₂(OH)₂(H₂O)₂]³⁺", "spin": "sextet", "spins_tried": ["sextet"], "ωB97M-V_⟨S²⟩": 8.756, "coordination_number": 6, "shape": "octahedral", "opposite_each_other": ["H₂O and OH", "H₂O and alcohol OH of C₂H₈NO", "OH and alcohol OH of C₂H₈NO"], "bonds_to_the_centre": [{"donor": "alcohol OH of C₂H₈NO", "B3LYP-D4_lengths_Å": [2.106, 2.194], "ωB97M-V_bond_orders": [0.2, 0.14]}, {"donor": "OH", "B3LYP-D4_lengths_Å": [1.886, 1.888], "ωB97M-V_bond_orders": [0.54, 0.53]}, {"donor": "H₂O", "B3LYP-D4_lengths_Å": [2.118, 2.168], "ωB97M-V_bond_orders": [0.2, 0.16]}], "ωB97M-V_charges_e": {"Fe": 1.89, "C₂H₈NO, on average": 1.01, "OH, on average": -0.57, "H₂O, on average": 0.11}, "ωB97M-V_spin_on_the_centre": 4.3, "the_ligands'_movable_protons_are_on": {"amine N": 2, "alcohol O, bound to the centre": 2}, "most_positive_proton": {"on": "O", "ωB97M-V_charge_e": 0.444, "B3LYP-D4_bond_length_Å": 0.972}, "ωB97M-V_levels_eV": {"highest filled": -10.644, "lowest empty": -1.11}, "ωB97M-V_dipole_D": 5.5, "ωB97M-V_SMD_solvation_energy_kJ_per_mol": -1608.9, "B3LYP-D4_zero_point_energy_kJ_per_mol": 796.7, "symmetry_number": 0.5, "searched": {"relaxations by the learned potential": 880, "constitutions ranked by DFT": 120, "forms that DFT began to relax": 24}, "other_forms": [{"form": "[Fe(C₂H₇NO)(C₂H₈NO)(OH)(H₂O)₃]³⁺", "spin": "sextet", "shape": "octahedral", "donors": {"alcohol O of C₂H₇NO": 1, "alcohol OH of C₂H₈NO": 1, "H₂O": 3, "OH": 1}, "the_ligands'_movable_protons_are_on": {"amine N": 2, "alcohol O, bound to the centre": 1}, "free_energy_above_it_with_no_outer_waters_kJ_per_mol": {"ωB97M-V": -1.6, "PBE0-D3(BJ)": -5.3, "r²SCAN-D4": -9.1, "LC-ωPBE-D3(BJ)": -3.2}}, {"form": "[Fe(C₂H₇NO)₂(H₂O)₃]³⁺", "spin": "sextet", "shape": "octahedral", "donors": {"amine N of C₂H₇NO": 1, "alcohol OH of C₂H₇NO": 1, "alcohol O of C₂H₇NO": 1, "H₂O": 3}, "the_ligands'_movable_protons_are_on": {"alcohol O, bound to the centre": 1, "amine N": 1}, "free_energy_above_it_with_no_outer_waters_kJ_per_mol": {"ωB97M-V": -0.2, "PBE0-D3(BJ)": 0.9, "r²SCAN-D4": 1.5, "LC-ωPBE-D3(BJ)": -4.6}}], "B3LYP-D4_harmonic_wavenumbers_cm⁻¹": "41 58 73 75 100 110 117 128 135 147 157 166 176 180 200 204 207 242 250 273 286 300 310 324 340 352 355 370 378 383 396 409 422 519 521 528 556 576 605 661 701 845 847 875 877 957 960 1008 1012 1081 1082 1119 1121 1147 1149 1265 1267 1341 1342 1366 1376 1390 1392 1424 1428 1443 1443 1449 1452 1527 1530 1561 1570 1608 1614 1622 1624 2809 2824 3086 3090 3094 3096 3152 3155 3162 3163 3449 3450 3509 3511 3733 3744 3744 3758 3785 3791 3811 3825", "B3LYP-D4_atoms_Å": "Fe 0.000 0.000 0.000; N -2.675 2.532 -0.593; C -3.608 1.386 -0.788; C -2.914 0.171 -1.370; O -2.010 -0.449 -0.438; H -2.324 2.883 -1.494; H -3.148 3.317 -0.128; H -4.054 1.150 0.188; H -4.407 1.709 -1.469; H -3.673 -0.567 -1.664; H -2.315 0.434 -2.251; N -0.313 -1.528 -3.442; C 0.166 -2.819 -2.872; C -0.251 -2.997 -1.425; O 0.414 -2.087 -0.535; H 0.018 -0.697 -2.867; H 0.019 -1.405 -4.406; H -0.255 -3.635 -3.475; H 1.260 -2.838 -2.969; H -0.022 -4.027 -1.117; H -1.327 -2.823 -1.297; O 0.471 0.460 -1.767; O -0.515 -1.003 1.851; O 1.999 -0.091 0.694; O -0.459 1.668 0.756; H -2.491 -0.839 0.311; H -1.340 -1.491 -3.469; H 1.359 -2.302 -0.473; H 0.347 1.390 -2.011; H -0.427 -0.475 2.662; H -0.078 -1.852 2.028; H 2.630 0.471 0.213; H 2.136 0.091 1.639; H -1.828 2.263 -0.011; H 0.247 2.331 0.816", "forms_compared_with_outer_waters": {"about": "Each is from its own search, and as DFT left it. Their free energies are by ωB97M-V and the learned potential's vibrations, and are unsure by about 10 kJ/mol. ", "forms": [{"form": "[Fe(C₂H₈NO)₂(OH)₂(H₂O)₂]³⁺", "spin": "sextet", "shape": "octahedral", "donors": {"alcohol OH of C₂H₈NO": 2, "OH": 2, "H₂O": 2}, "the_ligands'_movable_protons_are_on": {"amine N": 2, "alcohol O, bound to the centre": 2}, "free_energy_kJ_per_mol": 0}, {"form": "[Fe(C₂H₇NO)(C₂H₈NO)(OH)(H₂O)₃]³⁺", "spin": "sextet", "shape": "octahedral", "donors": {"alcohol O of C₂H₇NO": 1, "alcohol OH of C₂H₈NO": 1, "H₂O": 3, "OH": 1}, "the_ligands'_movable_protons_are_on": {"amine N": 2, "alcohol O, bound to the centre": 1}, "free_energy_kJ_per_mol": 2}]}, "its_clusters_with_outer_waters": [{"hydrogen_bonds_given_to_the_outer_waters": 11, "hydrogen_bonds_taken_from_them": 3, "ωB97M-V_charge_on_them_e": 0.54, "B3LYP-D4_bonds_to_the_centre_Å": {"alcohol OH of C₂H₈NO": [2.078, 2.157], "OH": [1.916, 1.926], "H₂O": [2.133, 2.14]}, "ωB97M-V_chemical_potential_less_that_with_no_outer_waters_kJ_per_mol": -48.0}], "the_first_cluster's_B3LYP-D4_atoms_Å": "Fe 0.000 0.000 0.000; N -2.485 2.706 -0.587; C -3.499 1.641 -0.812; C -2.870 0.367 -1.343; O -2.028 -0.261 -0.374; H -1.996 2.969 -1.466; H -2.911 3.550 -0.190; H -4.011 1.454 0.141; H -4.233 2.017 -1.540; H -3.672 -0.330 -1.618; H -2.267 0.570 -2.238; N -0.376 -1.700 -3.402; C -0.008 -2.964 -2.715; C -0.523 -3.006 -1.288; O 0.181 -2.106 -0.426; H -0.077 -0.860 -2.843; H 0.079 -1.644 -4.335; H -0.440 -3.799 -3.284; H 1.087 -3.061 -2.732; H -0.411 -4.027 -0.898; H -1.585 -2.736 -1.248; O 0.423 0.415 -1.822; O -0.476 -0.718 1.952; O 2.060 -0.137 0.565; O -0.216 1.799 0.653; H -2.517 -0.989 0.118; H -1.408 -1.662 -3.550; H 1.029 -2.513 -0.120; H 0.040 1.259 -2.143; H -0.359 -0.033 2.647; H -0.054 -1.555 2.277; H 2.606 0.337 -0.109; H 2.275 0.273 1.456; H -1.707 2.384 0.052; H 0.415 2.431 0.246; O 0.986 -1.559 -5.938; H 0.511 -1.033 -6.601; H 1.106 -2.425 -6.358; O -3.338 -2.225 0.724; H -3.996 -1.978 1.392; H -2.757 -2.917 1.149; O -1.761 -4.147 1.736; H -2.174 -4.672 2.437; H -0.912 -3.823 2.118; O -3.175 -1.944 -3.884; H -3.637 -1.098 -3.979; H -3.581 -2.366 -3.087; O 2.489 -2.843 0.723; H 2.669 -1.876 0.693; H 3.253 -3.291 0.330; O 0.605 -3.082 2.686; H 0.915 -3.234 3.592; H 1.396 -3.154 2.103; O 0.017 1.638 3.271; H -0.501 2.246 3.818; H -0.129 1.893 2.314; O -0.483 3.021 -2.574; H 0.265 3.377 -2.038; H -0.371 3.382 -3.465; O 1.557 3.490 -0.798; H 2.246 2.849 -1.088; H 2.025 4.298 -0.540; O 2.949 1.243 -1.588; H 2.075 0.883 -1.902; H 3.609 1.024 -2.263; O -4.231 -3.235 -1.704; H -5.199 -3.271 -1.689; H -3.972 -2.877 -0.823; O 2.624 0.953 2.914; H 1.735 1.250 3.224; H 2.917 0.294 3.561"}], "run_times": ["a search by a learned potential (OrbMol-v2, with a cheap continuum), with single points by B3LYP-D4 in C-PCM water in PySCF, 3 runs (3 to 30 atoms): 18 to 607 s each on 8 vCPUs (AMD EPYC).", "relaxation of the likeliest forms by B3LYP-D4 in C-PCM water, in PySCF, 7 runs (27 to 35 atoms): 293 to 2,202 s each on 16 vCPUs (AMD EPYC, Intel Xeon).", "a search by a learned potential (OrbMol-v2, with a cheap continuum), with single points and forces by B3LYP-D4 in C-PCM water in PySCF, 2 runs (30 atoms): 915 to 960 s each on 8 vCPUs (AMD EPYC).", "a search by a learned potential (OrbMol-v2, with a cheap continuum and a closed-shell stand-in for the centre), with single points and forces by B3LYP-D4 in C-PCM water in PySCF (27 atoms): 1,137 s on 8 vCPUs (AMD EPYC).", "relaxation of the likeliest forms by B3LYP-D4 in C-PCM water, in PySCF, 2 runs (3 to 11 atoms): 17 to 141 s each on 4 vCPUs (AMD EPYC, Intel Xeon).", "vibrations by B3LYP-D4 in C-PCM water, in PySCF, 2 runs (3 to 11 atoms): 5 to 93 s each on 4 vCPUs (AMD EPYC).", "def2-TZVPD single points in PySCF, in four functionals in SMD water, and in ωB97M-V also in C-PCM and a vacuum, 8 runs (3 to 30 atoms): 11 to 1,784 s each on 4 vCPUs (AMD EPYC, Intel Xeon).", "vibrations by B3LYP-D4 in C-PCM water, in PySCF, 2 runs (27 atoms): 1,170 to 1,212 s each on 16 vCPUs (AMD EPYC, Intel Xeon).", "a search of outer waters by a learned potential (OrbMol-v2, with a cheap continuum), 7 runs (47 to 71 atoms): 714 to 2,115 s each on 32 vCPUs (AMD EPYC).", "relaxation with outer waters by B3LYP-D4 in C-PCM water, in PySCF, 4 runs (63 to 71 atoms): 1,988 to 2,737 s each on 32 vCPUs (AMD EPYC, Intel Xeon).", "def2-TZVPD single points in PySCF, in three functionals in SMD water, 4 runs (63 to 71 atoms): 1,406 to 2,463 s each on 32 vCPUs (AMD EPYC, Intel Xeon).", "vibrations with outer waters by B3LYP-D4 in C-PCM water, in PySCF, 15 runs (47 to 71 atoms): 1,372 to 3,680 s each on 32 vCPUs (AMD EPYC, Intel Xeon).", "relaxation with outer waters by B3LYP-D4 in C-PCM water, in PySCF, 3 runs (47 atoms): 538 to 702 s each on 16 vCPUs (AMD EPYC, Intel Xeon).", "def2-TZVPD single points in PySCF, in three functionals in SMD water, 3 runs (47 atoms): 525 to 558 s each on 16 vCPUs (AMD EPYC, Intel Xeon).", "a search by a learned potential (OrbMol-v2, with a cheap continuum), with single points by B3LYP-D4 in C-PCM water in PySCF (38 atoms): 1,276 s on 16 vCPUs (AMD EPYC).", "a search by a learned potential (OrbMol-v2, with a cheap continuum), with single points and forces by B3LYP-D4 in C-PCM water in PySCF, 2 runs (38 atoms): 1,124 to 1,180 s each on 16 vCPUs (AMD EPYC, Intel Xeon).", "a search by a learned potential (OrbMol-v2, with a cheap continuum and a closed-shell stand-in for the centre), with single points and forces by B3LYP-D4 in C-PCM water in PySCF (35 atoms): 1,329 s on 16 vCPUs (AMD EPYC).", "def2-TZVPD single points in PySCF, in four functionals in SMD water, and in ωB97M-V also in C-PCM and a vacuum, 11 runs (32 to 35 atoms): 1,104 to 1,566 s each on 8 vCPUs (AMD EPYC).", "vibrations by B3LYP-D4 in C-PCM water, in PySCF, 3 runs (32 to 35 atoms): 1,148 to 1,671 s each on 32 vCPUs (AMD EPYC)."]}